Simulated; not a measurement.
{"formula": "V2O3", "space_group": "C2/c", "property": "effective masses", "method": {"name": "r²SCAN+U without spin–orbit coupling or phonons, as the bare bands' conductivity masses, averaged over each edge's carriers at 300 K", "program": "The DFT code and BoltzTraP2 26.3.1"}, "notes": ["A carrier's mass is the harmonic mean over directions.", "The distance to the next band is the least at one k-point, among the states within 0.1 eV of the edge.", "The moments are held in their order, which a real crystal may have lost at 300 K. Another order, even of nearly the same energy, can halve or double a heavy mass.", "Values are capped at 50 mₑ. A heavier mass is only rough, and the interpolation's noise can make it far too light.", "These masses can depend strongly on the U, and with the same U two codes differed by a quarter in one of our tests. Real carriers in such a crystal may hop as small polarons, which are left out.", "The remaining notes are on the crystal's structure and ground state.", "In our tests on oxides, the gap in r²SCAN with a U missed measured ones by 0.5 eV on average, and was about as often too wide as too narrow.", "r²SCAN+U can choose the wrong magnetic order, or give one to a crystal that really has none.", "With a U, an order of the d orbitals can distort a crystal far more than it really does."], "caution": "Some of these results are doubtful; see the notes after them.", "values": {"electron_mass_mₑ": 2.1, "electron_masses_by_direction_mₑ": {"at 12° from the normal to the bc plane": 1.1, "at 12° from c": 1.8, "along b": "over 50"}, "electron_density_of_states_mass_mₑ": 3.9, "effective_density_of_conduction_states_at_300_K_per_cm3": 2e+20, "distance_to_the_next_conduction_band_of_its_spin_eV": 0.62, "hole_mass_mₑ": 5.0, "hole_masses_by_direction_mₑ": {"at 11° from the normal to the bc plane": 2.4, "along b": 11, "at 11° from c": 11}, "hole_density_of_states_mass_mₑ": 10, "effective_density_of_valence_states_at_300_K_per_cm3": 7.9e+20, "distance_to_the_next_valence_band_of_its_spin_eV": 0.0}, "structure": {"cell": {"a": 8.631, "b": 5.074, "c": 5.545, "beta": 123.34}, "sites": [["V", "8f", 0.0955, 0.2469, 0.0482], ["O", "4e", 0, 0.0696, 0.25], ["O", "8f", 0.1527, 0.4, 0.7579]], "relaxed_in": "r²SCAN+U (U = 1 eV on V)", "starting_structure": "a measured one from the Crystallography Open Database"}, "ground_state": {"method": "r²SCAN+U", "program": "dft", "energy_above_hull_meV_per_atom": 0, "magnetic_order": "antiferromagnetic", "kind_of_order_is_decided_in_this_method": false}, "notes_on_the_results": {"notes": ["Electrons: 1.14 mₑ at 12° from the normal to the bc plane, 1.77 at 12° from c and 71 along b, with a harmonic mean of 2.06. Their density-of-states mass, with all bands and valleys, is 3.95 mₑ. At the edge's own wavevector, the next band of its spin lies 0.90 eV higher. Among the states within 0.1 eV of the edge, that vertical distance falls to about 0.62 eV.", "The gap of these bands, 0.77 eV, is well under HSE06's, 2.12, but HSE06 can overstate the gaps of such compounds, so either may be the nearer.", "The magnetic cell is twice as large as the crystal's primitive cell. That folds the bands, so the next band can be the same one, brought from another wavevector.", "The remaining notes are on the crystal's structure and ground state.", "The crystal's relaxation began in space group R-3c with 10 atoms in the primitive cell, and didn't keep that symmetry.", "The magnetic order is undecided, since the states that were compared may fill their orbitals differently.", "Against the structure on which the magnetic orders were first compared, the lowest one's relaxation strains the crystal by up to 2.5% and shifts atoms by up to 0.07 Å."], "on_the_method": {"known_error": "We have no test on magnets or on bands as narrow as its holes', whose masses depend strongly on the functional and the U, and whose real carriers often hop as small polarons."}}, "run_times": {"this_property": ["r²SCAN+U single point with band energies, 6 runs (20 atoms, 200 k-points, spin-polarised): from 30 s (bands at 80 k-points) to 86 s (bands at 264 k-points) on 16 vCPUs, summing to 5.5 min.", "BoltzTraP2, band interpolation and Boltzmann transport (20 atoms, 14 bands, 600 irreducible k-points): 11 s on 4 vCPUs (AMD EPYC).", "Together these used 89 vCPU-minutes."]}}